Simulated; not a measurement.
{"formula": "Ba4Ta2O9", "space_group": "C2/c", "property": "spin–orbit splittings at the band edges", "method": {"name": "r²SCAN with spin–orbit coupling", "program": "dft", "known_error": "In our tests on 11 semiconductors with no atom heavier than tellurium, r²SCAN's split-off energies were typically 5% under the measured ones (in Carrier and Wei, arXiv:cond-mat/0403409), while its gaps are usually too narrow, and its spin splittings have had only one test against measurement (Sakano et al., arXiv:1205.3005)."}, "notes": ["The bands, and so the gap, were made self-consistent with spin–orbit coupling, with no atom moved.", "The crystal has an inversion, which with time reversal keeps every level twofold, so no band's spins are split.", "Coordinates of k are in the reciprocal axes of the conventional cell.", "The remaining notes are on the crystal's structure and ground state.", "In a wide-gap oxide of Ti, V, Nb, Ta, Mo or W, the gap in r²SCAN is typically 0 to 15% below the measured edge of absorption, by our tests."], "caution": "The crystal's structure or ground state is in some doubt; see the notes after the results.", "structure": {"cell": {"a": 10.234, "b": 6.029, "c": 16.172, "beta": 90.5}, "sites": [["Ba", "4a", 0, 0, 0], ["Ba", "4e", 0, 0.0138, 0.25], ["Ba", "8f", 0.165, 0.4863, 0.6138], ["Ta", "8f", 0.1683, 0.4869, 0.831], ["O", "4e", 0, 0.4771, 0.25], ["O", "8f", 0.0696, 0.2538, 0.8806], ["O", "8f", 0.1138, 0.2891, 0.4042], ["O", "8f", 0.173, 0.0784, 0.1131], ["O", "8f", 0.2409, 0.2211, 0.7435]], "relaxed_in": "r²SCAN", "starting_structure": "a calculated one from the Alexandria database"}, "values": {"r²SCAN_gap_without_the_coupling_eV": 3.98, "r²SCAN_gap_with_the_coupling_eV": 3.95, "valence_top_at": "zone-boundary point k = (0.5, 0.5, 0)", "conduction_bottom_at": "Γ", "valence_spin_splitting_meV": 0, "valence_spin_splitting_coefficient_α_eV_Å": 0, "conduction_spin_splitting_meV": 0, "conduction_spin_splitting_coefficient_α_eV_Å": 0}, "ground_state": {"method": "r²SCAN", "program": "dft", "energy_above_hull_meV_per_atom": 20, "magnetic_order": "none"}, "notes_on_the_results": {"notes": ["Without the coupling, neither edge is a threefold level that lies clear of the other bands, so no split-off energy is given.", "The remaining notes are on the crystal's structure and ground state.", "The crystal lies 20 meV per atom above another structure of this formula, one from the Materials Project in space group P6_3/m."]}, "run_times": {"this_property": ["r²SCAN+SOC single point with band energies (30 atoms, 24 k-points, with a search for the band edges over many further k-points): 38 s on 16 vCPUs (AMD EPYC)."]}}